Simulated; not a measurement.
{"property": "adsorption energy", "adsorbate": "SiMe3(NEt2)", "adsorbate_name": "(diethylamino)trimethylsilane", "adsorbate_formula": "C7H19NSi", "surface": "bare β-Mo₂N(001)", "series": ["Adsorption of trimethylsilyl compounds, Me3SiX, on bare β-Mo₂N(001), changing the group X"], "definition": "The energy of the slab with one adsorbate, less those of the relaxed clean slab and the free adsorbate, so that a negative one means binding. It has no zero-point, thermal or spin–orbit term.", "method": "Plane-wave PAW DFT, with a dipole correction and Gaussian smearing of 0.2 eV, extrapolated to none. r²SCAN+rVV10 relaxed the slabs at a cutoff of 570 eV with a shifted 2×2 mesh, and their energies are single points with a Γ-centred 3×3 mesh. rev-vdW-DF2 and vdW-DF2 each relaxed the lowest structure and its references again, with no search of its own (so a looser form may be lower in it) and with the slab scaled to its own lattice, at 510 eV (570 for vdW-DF2). The free adsorbate is in a box, at Γ with 0.01 eV of smearing, relaxed from a conformer that the learned potential OrbMol chose. The DFT code's cutoffs are the middle of a smooth edge, and its single points have its search for lower electronic states. The slab's runs have no spin, though r²SCAN+rVV10 would lower the clean one's free energy at this smearing by 0.04 eV by making it magnetic, which is probably an artefact.", "slab": "The slab was cut from the bulk crystal, with 4 atomic layers. The lowest 2 are held at the bulk's places. The best arrangements from annealing with the learned potential PET-MAD-S were at most 0.01 eV lower in DFT. Its cell has 64 Mo and 32 N, and one adsorbate on one side, which is 0.69 per nm².", "search": "The learned potential PET-MAD with D3 and another learned potential proposed poses from 240 starts and 48 further moves. DFT took a few steps in 10 trials, and went on to relax 4. The search was for the whole molecule, and didn't look for its reactions, whose products may lie much lower. Starts were put in contact, so a barrier may lie between the gas and a structure here.", "known_errors": "Against 5 measured energies of small molecules on RuO₂, IrO₂ and TiN, r²SCAN+rVV10 failed our check. It missed them by 0.47 eV on average (41% of their mean), mostly binding too strongly. The other methods' errors in the energies were 31% in rev-vdW-DF2, 17% in vdW-DF2 and 36% in RPBE. None of those adsorbates had Si. Against the RPA on its own structures, on Cu, Ru, Mo and TiN, r²SCAN+rVV10 bound molecules more strongly by 0.42 eV on average (44%, in 38 cases), and atoms and radicals by 0.45 eV (12%, in 17). rev-vdW-DF2 did so by 21% and 13%. In 70 random cases, two searches that were at least as thorough as this one differed by over 0.05 eV in five (by up to 1.2 eV, or about 50%), and in a sixth only one of them found a minimum with the molecule whole. So a lower structure is missed in a few per cent or more. In 25 cases, 1.3 to 2 times the area moved the energy by 0.02 eV on average (1%), and 0.19 at most. On ten metallic faces two more held layers moved CO's and O's energies by 0.06 eV on average (2%), and by 0.13 at most.", "notes": ["The energies here count from a higher, metastable form."], "adsorption_energy_eV": {"r²SCAN+rVV10": -1.39, "rev-vdW-DF2": -1.11, "vdW-DF2": -0.67}, "agreement": "The 3 functionals agree on the sign. They span 0.72 eV, or 52% of r²SCAN+rVV10's value.", "log10_of_the_desorption_rate_per_s": {"about": "Only an estimate, which takes the binding energy for the barrier. Its prefactor of 1e16 per second is assumed, and could be off by two or three powers of ten. Each 0.1 eV of error in the energy is about another, and r²SCAN+rVV10 mostly binds too strongly, so the true rate is probably higher, and may lie outside the range. A reaction may come first.", "150 °C": {"r²SCAN+rVV10": -1, "range_over_the_functionals": [-1, 8]}, "300 °C": {"r²SCAN+rVV10": 4, "range_over_the_functionals": [4, 10]}}, "in_r²SCAN+rVV10": {"geometry": {"about": "A bond here is a distance within 0.4 Å of the sum of two covalent radii, or 0.3 Å with H.", "binding": "Its N is bonded to 1 Mo of the surface; 1 of its H is bonded to 1 Mo of the surface.", "bonds_to_the_surface": {"adsorbate N (which had bonds to 2 C and 1 Si) to surface Mo (which had 3 N among its neighbours)": {"ang": [2.52], "bond_index_ICOBI": [0.28]}, "adsorbate H (which had bonds to 1 C) to surface Mo (which had 2 N among its neighbours)": {"ang": [2.12], "bond_index_ICOBI": [0.06]}}, "height_of_its_lowest_N_over_the_outermost_Mo_and_N_ang": 2.44, "its_most_changed_bonds_free_and_adsorbed_ang": {"Si–N": [[1.728, 1.81]], "C–N": [[1.454, 1.497], [1.457, 1.496]], "C–H": [[1.091, 1.116], [1.092, 1.106], [1.096, 1.108], [1.092, 1.1]]}, "angles_free_and_adsorbed_deg": {"at its bonded N": [[114.7, 119.6, 123.7], [106.3, 111.4, 112.2]]}, "largest_move_in_the_slab_but_for_H_ang": {"Mo": 0.08}, "shortest_distance_to_its_periodic_images_ang": 5.11}, "parts_of_the_energy_eV": {"straining_the_slab": 0.16, "straining_the_adsorbate": 0.69, "between_its_periodic_images_without_the_slab": 0.0, "joining_the_two_in_those_shapes": -2.24}, "rVV10's_term_within_the_whole_eV": -0.91, "bader_charges_e": {"net_on_the_adsorbate's_atoms": -0.11, "at_its_closest_bonds_before_and_after": {"adsorbate N (which had bonds to 2 C and 1 Si)": [-1.53, -1.44], "surface Mo (which had 3 N among its neighbours)": [0.94, 1.0], "adsorbate H (which had bonds to 1 C)": [-0.01, -0.05], "surface Mo (which had 2 N among its neighbours)": [0.62, 0.66]}}, "dipole_of_the_free_adsorbate_debye": 0.35, "work_function_clean_and_covered_eV": [3.79, 2.8], "d_band_centre_of_the_clean_site_from_the_fermi_level_eV": {"Mo": -0.35}, "other_relaxed_structures": [{"binding": "Its N is bonded to 1 Mo of the surface.", "closest_bonds": ["adsorbate N (which had bonds to 2 C and 1 Si) to surface Mo (which had 3 N among its neighbours), 2.59 Å"], "energy_from_the_same_zero_eV": -1.39}, {"binding": "Its H is near enough to the surface's Mo for a long or partial bond.", "closest_bonds": ["adsorbate H (which had bonds to 1 C) to surface Mo (which had 3 N among its neighbours), 2.16 Å"], "energy_from_the_same_zero_eV": -1.33}], "structure": {"about": "In Å, from the slab's nearest atom, with z along the outward normal.", "cell_ang": [[12.014, 0.0, 0.0], [0.0, 12.014, 0.0], [0.0, 0.0, 27.0]], "adsorbate": ["Si -4.18 0.78 3.41", "C -4.24 0.57 5.28", "H -3.30 0.77 5.79", "H -4.61 -0.41 5.59", "H -4.97 1.31 5.65", "C -3.87 2.60 3.13", "H -3.52 3.07 4.06", "H -3.10 2.83 2.38", "H -4.78 3.13 2.83", "C -5.84 0.15 2.81", "H -6.40 0.95 2.30", "H -6.47 -0.19 3.63", "H -5.75 -0.73 2.15", "C -0.27 -0.22 2.73", "C -1.56 0.42 3.22", "N -2.83 -0.16 2.67", "C -2.93 -1.63 2.95", "C -2.43 -2.14 4.30", "H 0.45 -0.37 3.54", "H -0.43 -1.19 2.26", "H 0.28 0.48 2.05", "H -1.59 0.35 4.31", "H -1.55 1.48 2.97", "H -3.97 -1.92 2.80", "H -2.35 -2.15 2.17", "H -1.35 -2.00 4.42", "H -2.93 -1.67 5.14", "H -2.63 -3.21 4.34"], "nearest_atoms_of_the_slab": ["Mo 0.00 0.00 0.00", "Mo -6.03 0.00 0.02", "N -7.54 1.53 0.35", "N -4.51 -1.52 0.30", "Mo -3.03 3.03 -0.01", "Mo -3.01 -3.01 -0.02", "Mo -2.99 0.02 0.16", "N -1.50 1.55 0.35", "N 1.51 -1.52 0.36", "N -4.53 4.53 0.37", "Mo 0.00 -3.03 0.07", "Mo -6.03 3.03 0.07", "N -1.50 -4.51 0.39", "Mo -6.05 -3.05 0.08", "Mo 0.02 3.05 0.08", "Mo 2.99 0.00 0.07"]}}, "as_the_other_functionals_relaxed_it": {"rev-vdW-DF2": {"lattice_longer_by_percent": 0.3, "binding": "1 of its H is bonded to 1 Mo of the surface; its N is bonded to 1 Mo of the surface.", "bond_from_its_H_to_Mo_ang": 2.12}, "vdW-DF2": {"lattice_longer_by_percent": 2.9, "binding": "Its H is near enough to the surface's Mo for a long or partial bond.", "distance_from_its_H_to_Mo_ang": 2.54}}, "orbital_levels_from_the_vacuum_eV": {"about": "An empty level within 1.2 eV of the vacuum is left out.", "r²SCAN+rVV10": {"free_adsorbate": {"highest_filled": -4.85}}}, "runs_below": "They are those on the slab with its adsorbate, and any that ran out of memory. The references' had like inputs, and are left out with their warnings. The first steps were stopped after six on purpose, which the DFT code can call a failure.", "run_times": ["relaxations with a learned potential, and not DFT (124 atoms): 46 s on one shared H100.", "search for poses with the learned potential PET-MAD-S 1.6.0 and D3 (124 atoms): 1,016 s on 16 vCPUs (Intel Xeon).", "r²SCAN+rVV10 first steps from several poses in the DFT code, 3 runs (124 atoms): 1,129 to 2,065 s each on 8 vCPUs (AMD EPYC, Intel Xeon).", "r²SCAN+rVV10 relaxation, 4 runs (124 atoms): 166 to 1,900 s each on 8 vCPUs (AMD EPYC, Intel Xeon).", "r²SCAN+rVV10 single point, 3 runs (124 atoms): 282 to 518 s each on 16 vCPUs (AMD EPYC).", "rev-vdW-DF2 relaxation (124 atoms): 679 s on 8 vCPUs (Intel Xeon).", "rev-vdW-DF2 single point (124 atoms): 277 s on 16 vCPUs (Intel Xeon).", "vdW-DF2 relaxation (124 atoms): 1,116 s on 8 vCPUs (Intel Xeon).", "vdW-DF2 single point (124 atoms): 161 s on 16 vCPUs (Intel Xeon)."]}